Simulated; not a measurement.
{"formula": "MgWO4", "space_group": "P2/c", "property": "how the gap and the moments change with volume and pressure", "method": {"name": "a calculation under pressure, starting from the crystal as relaxed in vdW-DF-cx", "program": "VASP 6.6.1", "run_in": "vdW-DF-cx", "as_run": ["VASP calculated the response to pressure, in vdW-DF-cx."], "in_general": "The crystal is held at 2% less and more volume, or 1% if its gap is narrow, with its shape and atoms relaxed, in the ground state's own method and magnetic order. The gap is that method's own, and not a hybrid's. No slope counts where the two sides differ widely, as when another band edge or spin state takes over. Our DFT code or VASP gives each cell's forces, stress, moments and levels. Our DFT code relaxes the atoms, and our own scripts do so for VASP, whose stress they correct for its cutoff. They also choose the cells and take differences."}, "values": {"gap's_slope_with_the_logarithm_of_the_volume_in_eV": -0.8, "gap's_slope_with_pressure_in_meV_per_GPa": 5.7, "least_direct_gap's_slope_with_the_logarithm_of_the_volume_in_eV": -1.04, "growth_of_the_moments_for_1%_more_volume_in_%": null, "bulk_modulus_under_hydrostatic_pressure_in_GPa": 140}, "structure": {"cell": {"a": 4.702, "b": 5.697, "c": 4.936, "beta": 90.58}, "sites": [["Mg", "2e", 0, 0.1721, 0.25], ["W", "2f", 0.5, 0.6813, 0.25], ["O", "4g", 0.2428, 0.1224, 0.5999], ["O", "4g", 0.2837, 0.3936, 0.064]], "relaxed_in": "vdW-DF-cx", "starting_structure": "a measured one from the Crystallography Open Database"}, "notes_on_the_results": {"notes": ["VASP calculated the response to pressure, in vdW-DF-cx.", "Under pressure: with 2% less and more volume (steps of 0.02 in ln V), and the shape and atoms relaxed, the pressure changes by +2.93 and −2.65 GPa, which is a bulk modulus of 140 GPa. Each 1% of volume changes a by 0.36%, b by 0.37% and c by 0.26%.", "The vdW-DF-cx gap changes by +16 meV when squeezed and by −16 meV when stretched, so dE/d ln V is −0.80 eV and dE/dP is 5.7 meV per GPa.", "The least direct gap changes by +21 meV when squeezed and by −21 meV when stretched, so its dE/d ln V is −1.04 eV and its dE/dP is 7.5 meV per GPa."]}, "run_times": {"this_calculation": ["The learned potential PET-OMat, finite-difference Hessian to precondition DFT's relaxation, 7 runs (12 atoms): 10 to 12 s each on 4 vCPUs (AMD EPYC), summing to 75 s.", "VASP, vdW-DF-cx relaxation in a fixed cell, 7 runs (12 atoms, 300 k-points): from 5.4 min (2 steps) to 10 min (3 steps) on 16 vCPUs, summing to 54 min.", "VASP, vdW-DF-cx single point with band energies, 3 runs (12 atoms, 72 k-points, bands at 97 k-points): 2.0 to 3.4 min each on 16 vCPUs (AMD EPYC), summing to 8.4 min.", "Together these used 17 vCPU-hours."]}}